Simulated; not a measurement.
{"formula": "SnTaTe2", "space_group": "P-6m2", "property": "relaxed structure and formation energy", "method": {"name": "r²SCAN+rVV10", "program": "dft"}, "notes": ["A learned potential took the relaxation's first steps, and DFT finished it. No distortion of lower symmetry was looked for, except any that an order of spins or orbitals brings, so the crystal may be unstable against one.", "The values with spin–orbit coupling rest on a further run, with no atom moved. All the others leave it out.", "The hull is built from a list of measured and predicted phases of these elements, in the same method. Most of those were relaxed by a learned potential and then loosely by DFT, which in a few left the potential's cell as it was.", "In our tests the cohesive energies of 22 transition metals missed by 0.4 eV per atom on average, and a compound carries its elements' errors in proportion.", "The states at the Fermi level are averaged over about 0.1 eV.", "The formation energy is relative to grey Sn, bcc Ta and trigonal Te."], "caution": "Some of these results are doubtful; see the notes after them.", "structure": {"cell": {"a": 3.616, "c": 9.907}, "sites": [["Sn", "1a", 0, 0, 0], ["Ta", "1d", "1/3", "2/3", 0.5], ["Te", "2g", 0, 0, 0.3168]], "relaxed_in": "r²SCAN+rVV10", "before_relaxation": {"source": "a calculated one from the Alexandria database", "space_group": "P-6m2", "cell": {"a": 3.643, "c": 10.025}, "sites": [["Sn", "1a", 0, 0, 0], ["Ta", "1d", "1/3", "2/3", 0.5], ["Te", "2g", 0, 0, 0.3174]]}}, "values": {"formation_energy_eV_per_atom": -0.222, "energy_above_hull_meV_per_atom": 113, "cohesive_energy_eV_per_atom": 4.43, "band_gap_eV": 0.0, "states_at_fermi_level_per_eV_per_atom": 0.54, "unenhanced_sommerfeld_coefficient_mJ_per_K2_per_mol_of_atoms": 1.28, "density_g_per_cm3": 8.21, "volume_Å3_per_atom": 28.05, "magnetic_order": "none", "formation_energy_with_spin_orbit_eV_per_atom": -0.215, "band_gap_with_spin_orbit_eV": 0.0, "states_at_fermi_level_with_spin_orbit_per_eV_per_atom": 0.46, "dimensions_of_bonding": 3, "is_polar": false, "nearest_neighbours_Å": {"Ta–Te": 2.77, "Sn–Te": 3.14}, "neighbours": {"Sn": "2 Te at 3.14 Å (180° apart) and 6 Sn at 3.62 Å", "Ta": "6 Te at 2.77 Å and 6 Ta at 3.62 Å [TaTe₆ trigonal prism]", "Te": "3 Ta at 2.77 Å and 1 Sn at 3.14 Å"}, "lowest_mixture_of_other_formulas": [{"formula": "SnTa2Te4", "space_group": "P2_1/c", "share_of_atoms": 0.875, "formation_energy_eV_per_atom": -0.383, "structure_is_by_analogy": true}, {"formula": "Sn", "share_of_atoms": 0.125}], "energy_above_that_mixture_meV_per_atom": 113}, "notes_on_the_results": {"notes": ["Through its 6 Te, Ta shares edges with 6 Ta. That count leaves out Sn.", "Another structure of this formula, one built by analogy with a form of SnTaS₂, in space group P6_3/mmc, lies 2 meV per atom below the crystal, which counts as a tie, and has nearly the same volume.", "No lower state came from starting with parallel or opposed spins."], "on_the_method": {"known_error": "On compounds with a large volume per atom in our tests, it missed measured formation enthalpies by 0.06 eV per atom and volumes by 1.7% on average. Its competing phases and elements may have used any of our builds. Put on one zero, their energies agreed within 0.13 meV per atom in nine of ten, but about one magnetic run in fifty ended in another state."}}, "run_times": {"relaxation_and_ground_state": ["The learned potential PET-MAD, first guess at the structure, which DFT may not use (4 atoms): 12 s on 4 vCPUs (Intel Xeon).", "r²SCAN+rVV10 single point, 6 runs: from 11 s (4 atoms, 400 k-points, light settings) to 32 s (4 atoms, 400 k-points, spin-polarised, light settings) on 4 vCPUs (Intel Xeon), summing to 2.1 min.", "r²SCAN+rVV10 single point, 2 runs (8 atoms, 200 k-points, spin-polarised, light settings): 10 to 11 s each on 16 vCPUs (Intel Xeon).", "r²SCAN+rVV10 relaxation (4 atoms, 400 k-points, 6 steps): 23 s on 4 vCPUs (Intel Xeon).", "r²SCAN+rVV10 relaxation (4 atoms, 2,268 k-points, 5 steps): 18 s on 16 vCPUs (Intel Xeon).", "r²SCAN+rVV10 single point with band energies (4 atoms, 484 k-points, bands at 162 k-points): 25 s on 4 vCPUs (Intel Xeon).", "r²SCAN+rVV10 single point with density of states (4 atoms, 1,536 k-points): 37 s on 4 vCPUs (Intel Xeon).", "r²SCAN+rVV10+SOC single point with density of states (4 atoms, 1,536 k-points): 24 s on 16 vCPUs (Intel Xeon).", "Together these used 32 vCPU-minutes."]}}